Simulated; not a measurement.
{"formula": "NiSi3P3", "space_group": "P2_1", "property": "band gap", "method": {"name": "HSE06, without phonons or spin–orbit coupling", "program": "dft", "known_error": "In our tests HSE06 closed several narrow gaps, of up to 0.3 eV, and an optical one of 0.75 eV. A zero can also be false where the real crystal has a lower symmetry."}, "values": {"band_gap_eV": 0.0}, "structure": {"cell": {"a": 5.89, "b": 5.874, "c": 12.852, "beta": 90.16}, "sites": [["Ni", "2a", 0.0014, 0, 0.3776], ["Ni", "2a", 0.4828, 0.0605, 0.8836], ["Si", "2a", 0.0628, 0.5094, 0.9298], ["Si", "2a", 0.0915, 0.3738, 0.4533], ["Si", "2a", 0.1679, 0.4855, 0.1818], ["Si", "2a", 0.3582, 0.9632, 0.4302], ["Si", "2a", 0.3743, 0.9665, 0.7196], ["Si", "2a", 0.4711, 0.9319, 0.1737], ["P", "2a", 0.027, 0.1157, 0.6763], ["P", "2a", 0.1183, 0.1229, 0.9257], ["P", "2a", 0.1298, 0.0991, 0.2149], ["P", "2a", 0.3565, 0.5814, 0.6795], ["P", "2a", 0.4052, 0.6737, 0.9503], ["P", "2a", 0.4396, 0.5706, 0.4279]], "relaxed_in": "r²SCAN", "starting_structure": "a guess, made by putting other elements into another crystal's structure, and relaxing or resizing it with learned potentials"}, "ground_state": {"method": "r²SCAN", "program": "dft", "energy_above_hull_meV_per_atom": 76, "band_gap_eV": 0.0, "magnetic_order": "none"}, "notes_on_the_results": {"notes": ["The remaining notes are on the crystal's structure and ground state.", "The ground state's Fermi level lies about 0.5 eV above a gap of about 1.0 eV, with 4 electrons between them for every 28 atoms."]}, "run_times": {"this_property": ["HSE06 single point with band energies (28 atoms, 50 k-points, bands at 14 k-points): 8.8 min on 32 vCPUs (AMD EPYC)."]}}